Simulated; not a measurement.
{"formula": "Ta3N5", "space_group": "Cmcm", "property": "relaxed structure and ground state", "method": {"name": "PBEsol", "program": "VASP 6.6.1", "in_general": "The crystal is relaxed with density functional theory in VASP, a plane-wave PAW code, using PBEsol, a GGA functional, with spin. DFT starts from a learned potential's guess (PET-MAD or PET-OMat) where that lies near the starting structure, and from the starting structure too where the guess goes far. A few collinear magnetic orders are tried wherever a moment survives, and the relaxation keeps the starting symmetry unless such an order lowers it. All this is at 0 K, for perfectly ordered crystals, without zero-point energy, spin–orbit coupling, a Hubbard U or long-range dispersion forces. VASP gives the energies, forces and stresses, and our own optimiser moves the atoms and the cell, with the stress corrected for the finite cutoff."}, "values": {"volume_Å3_per_atom": 12.69, "density_g_per_cm3": 10.03, "formation_energy_eV_per_atom": -1.155, "band_gap_eV": 1.14, "least_direct_gap_eV": 1.41, "magnetic_order": "none"}, "structure": {"cell": {"a": 3.879, "b": 10.221, "c": 10.242}, "sites": [["Ta", "4c", 0, 0.1987, 0.25], ["Ta", "8f", 0, 0.1337, 0.5594], ["N", "4c", 0, 0.7642, 0.25], ["N", "8f", 0, 0.0471, 0.1199], ["N", "8f", 0, 0.3086, 0.0733]], "relaxed_in": "PBEsol", "starting_structure": "a measured one from the Crystallography Open Database", "before_relaxation": {"space_group": "Cmcm", "cell": {"a": 3.886, "b": 10.212, "c": 10.262}, "sites": [["Ta", "4c", 0, 0.1971, 0.25], ["Ta", "8f", 0, 0.1346, 0.5591], ["N", "4c", 0, 0.7632, 0.25], ["N", "8f", 0, 0.047, 0.1195], ["N", "8f", 0, 0.3086, 0.0738]]}}, "measured": ["Measured at 16 K: a = 3.886 Å, b = 10.212 Å and c = 10.262 Å (Acta Crystallographica C 47, 2291, 1991; COD 1005006). The relaxed volume is 0.3% smaller. In the measured cell, the relaxed fractional coordinates put every atom within 0.02 Å of its measured place."], "notes_on_the_results": {"notes": ["Relaxed Ta₃N₅: space group Cmcm, 16 atoms in the primitive cell, 12.69 Å³ per atom, 10.03 g/cm³", "Neighbours: Ta1 has 6 N (2 at 2.04, 2 at 2.05 and 2 at 2.13 Å) and 6 Ta at 3.24 Å. Ta2 has 6 N at 1.95 to 2.25 Å and 6 Ta (1 at 2.99, 3 at 3.24 and 2 at 3.30 Å). N1 has 4 Ta (2 at 2.05 and 2 at 2.21 Å). N2 has 3 Ta (1 at 1.95 and 2 at 2.04 Å). N3 has 4 Ta (2 at 2.03, 1 at 2.13 and 1 at 2.25 Å).", "Formation energy: −1.155 eV per atom, from bcc Ta (space group Im-3m) and N₂ molecules.", "Magnetism: no moments survive from a start with parallel spins.", "Band gap (PBEsol): 1.14 eV, indirect, from a point near k = (0.28, 0, 0) to the zone-boundary point k = (0, 1, 0). The least direct gap is 1.41 eV, at a point near k = (0, 0.5, 0). Here k is in the reciprocal axes of the conventional cell."]}, "run_times": {"this_calculation": ["VASP, PBEsol single point, 2 runs (16 atoms): 26 s (24 k-points, spin-polarised, light settings) and 58 s (96 k-points) on 32 vCPUs (AMD EPYC).", "The learned potential PET-OMat, finite-difference Hessian to precondition DFT's relaxation (16 atoms): 5 s on 4 vCPUs (AMD EPYC).", "VASP, PBEsol relaxation (16 atoms, 24 k-points, 4 steps): 59 s on 32 vCPUs (AMD EPYC).", "VASP, PBEsol single point with band energies (16 atoms, 48 k-points, bands at 117 k-points): 86 s on 32 vCPUs (AMD EPYC).", "Together these used 2.0 vCPU-hours."]}}